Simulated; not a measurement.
{"formula": "Rb5Au2OCl", "space_group": "Immm", "property": "Mössbauer parameters", "of": {"nucleus": "197Au"}, "method": {"name": "r²SCAN+rVV10", "program": "dft", "known_error": "Those of linear gold(I) were 11 to 38% too small, and those of square-planar gold(III) up to 1.9 mm/s off, most of all where the measured one is near zero."}, "notes": ["Spin–orbit coupling is left out, which can move the gradients at and beside Au. In our tests it moved some heavy elements' by next to nothing, and Bi's in Bi₂Se₃ by over half.", "The line was fitted to shifts from −1.47 to +2.45 mm/s, so one outside that range may be further off."], "caution": "The crystal's structure or ground state is in some doubt; see the notes after the results.", "values": {"sites": {"Au": {"isomer_shift_mm_per_s": null, "quadrupole_splitting_mm_per_s": -0.16, "Vzz_1e21_V_per_m2": -1.44, "asymmetry": 0.71, "Vzz_axis": "along b"}}}, "structure": {"cell": {"a": 5.257, "b": 7.44, "c": 16.371}, "sites": [["Rb", "2a", 0, 0, 0], ["Rb", "8l", 0, 0.2482, 0.3827], ["Au", "4i", 0, 0, 0.2064], ["O", "2b", 0, 0.5, 0.5], ["Cl", "2d", 0.5, 0, 0.5]], "relaxed_in": "r²SCAN+rVV10", "starting_structure": "a calculated one from the Alexandria database"}, "ground_state": {"method": "r²SCAN+rVV10", "program": "dft", "energy_above_hull_meV_per_atom": 84, "magnetic_order": "none"}, "notes_on_the_results": {"notes": ["The parameters are for atoms at rest. Velocities are for the γ ray of 77.3 keV. The splitting has the sign of eQVzz, for the ground level's tabulated quadrupole moment Q of +547 mb (Stone, IAEA, INDC(NDS)-0833, 2021).", "At Au the isomer shift comes out as +8.52 mm/s.", "By Löwdin's projections in the DFT code, Au's d orbitals hold 9.96 electrons, and dxy + dx²−y² − (dxz + dyz)/2 − dz² is 0.00, with z along the axis of Vzz. These counts move charge from anions to cations, so they compare only between sites with like neighbours, and to about 0.03 electron. A positive imbalance makes Vzz more positive, but uneven p orbitals, which aren't counted, often outweigh it.", "The isomer shift is against a source in Pt, from the density at the nucleus by a straight line that is fitted to the measured shifts of 12 sites. It misses those by nearly a fifth of their range, so the shift isn't given as a value.", "The remaining notes are on the crystal's structure and ground state.", "In our tests on compounds of Rh, Ir, Pd, Pt or Au with oxygen or a halogen, so narrow a gap in r²SCAN+rVV10 was typically 45 to 65% narrower than HSE06's, which may itself be too wide."]}, "run_times": {"this_property": ["r²SCAN+rVV10 single point with electric field gradients (9 atoms, 135 k-points): 27 s on 4 vCPUs (Intel Xeon).", "r²SCAN+rVV10 single point (9 atoms, 135 k-points): 30 s on 4 vCPUs (Intel Xeon).", "Together these used 3.8 vCPU-minutes."]}}